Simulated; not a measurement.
{"formula": "BiGeTe3", "space_group": "P-31m", "property": "effective masses", "method": {"name": "HSE06 with spin–orbit coupling and without phonons, as the bare bands' conductivity masses, averaged over each edge's carriers at 300 K", "program": "dft"}, "notes": ["The remaining notes are on the crystal's structure and ground state.", "Without spin–orbit coupling, the gap in r²SCAN+rVV10 of a compound of Pb, Bi or Po can be far wider than the real one, as it is in PbTe and Bi₂Te₃.", "With spin–orbit coupling a gap in r²SCAN+rVV10 is usually too narrow, so it needn't be nearer the real one than the gap without."], "caution": "Some of these results are doubtful; see the notes after them.", "structure": {"cell": {"a": 7.359, "c": 7.258}, "sites": [["Bi", "2c", "1/3", "2/3", 0], ["Ge", "2e", 0, 0, 0.1661], ["Te", "6k", 0.3349, 0, 0.277]], "relaxed_in": "r²SCAN+rVV10", "starting_structure": "a calculated one, made by putting other elements into a structure from the Materials Project or the Crystallography Open Database and relaxing it with the learned potential PET-OMat"}, "values": {"electron_mass_mₑ": 0.071, "electron_mass_in_the_lightest_direction_mₑ": 0.054, "electron_mass_in_the_heaviest_direction_mₑ": 0.19, "electron_density_of_states_mass_mₑ": 0.06, "effective_density_of_conduction_states_at_300_K_per_cm3": 3.7e+17, "hole_mass_mₑ": 0.19, "hole_mass_in_the_lightest_direction_mₑ": 0.18, "hole_mass_in_the_heaviest_direction_mₑ": 0.2, "hole_density_of_states_mass_mₑ": 0.11, "effective_density_of_valence_states_at_300_K_per_cm3": 9.7e+17}, "ground_state": {"method": "r²SCAN+rVV10", "program": "dft", "energy_above_hull_meV_per_atom": 0, "magnetic_order": "none"}, "notes_on_the_results": {"notes": ["Electrons at 300 K, from the DFT code's levels in HSE06, with spin–orbit coupling. The sums are on a k-mesh of 254,016 points, which is filled where there are carriers. HSE06's levels were found at 168 distinct points, and give a gap of 0.08 eV. The electrons lie in one valley at A.", "Over all their valleys, the conductivity mass is 0.054 mₑ in the ab plane and 0.19 along c, with a harmonic mean of 0.071. The density-of-states mass is 0.060 mₑ, and so the complexity factor is 0.8, which is that mass over the conductivity mass's harmonic mean in all three directions, both unrounded, to the power 3/2. Among the calculated states within 0.1 eV of the edge, the next band lies at least 0.83 eV higher at the same wavevector.", "By our limits, HSE06 was made self-consistent on a thinned k-mesh here. In our tests such a mesh left light masses up to 7% off where the direct gap was under 0.8 eV.", "The least direct gap is only 0.08 eV. Light masses often go nearly as that gap, and then share HSE06's error in it. Their mean at 300 K can be well above the mass at the edge itself.", "Holes at 300 K, from the DFT code's levels in HSE06, with spin–orbit coupling. The sums are on a k-mesh of 54,400 points, which is filled where there are carriers. HSE06's levels were found at 158 distinct points, and give a gap of 0.08 eV. The holes lie in one valley at A.", "Over all their valleys, the conductivity mass is 0.20 mₑ in the ab plane and 0.18 along c, with a harmonic mean of 0.19. The density-of-states mass is 0.11 mₑ, and so the complexity factor is 0.5, which is that mass over the conductivity mass's harmonic mean in all three directions, both unrounded, to the power 3/2. Among the calculated states within 0.1 eV of the edge, the next band lies at least 0.61 eV lower at the same wavevector."], "on_the_method": {"known_error": "We have no test on so narrow a gap, and in our tests on 15 crystals without moments and with gaps over 1 eV, HSE06's electron masses were typically 10% from the measured ones, while holes' are less sure."}}, "run_times": {"this_property": ["HSE06 single point with band energies (10 atoms, 4×4×4 k-mesh, bands at 1 k-point): 37 s on 16 vCPUs (AMD EPYC).", "r²SCAN single point with band energies, 2 runs (10 atoms, 3×3×3 k-mesh, bands at 29 k-points): 18 s each on 4 vCPUs (AMD EPYC).", "r²SCAN+SOC single point with band energies, 2 runs (10 atoms, 3×3×3 k-mesh, bands at 29 k-points): 29 to 36 s each on 32 vCPUs (AMD EPYC).", "HSE06+SOC single point with band energies, 57 runs (10 atoms, 3×3×3 k-mesh): from 85 s (bands at 5 k-points) to 3.3 min (bands at 8 k-points) on 32 vCPUs, summing to 1.9 h.", "Together these used 61 vCPU-hours."]}}